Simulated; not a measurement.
{"formula": "BaMgNiF7", "space_group": "P2_1/c", "property": "relaxed structure and formation energy", "method": {"name": "r²SCAN+U (U = 2.4 eV on Ni)", "program": "dft", "known_error": "On oxides and halides with a U in our tests, it missed measured formation enthalpies by 0.03 eV per atom and volumes by 1% on average. Its competing phases and elements may have used any of our builds. Put on one zero, their energies agreed within 0.13 meV per atom in nine of ten, but about one magnetic run in fifty ended in another state."}, "notes": ["A learned potential took the relaxation's first steps, and DFT finished it. No distortion of lower symmetry was looked for, except any that an order of spins or orbitals brings, so the crystal may be unstable against one.", "The hull is built from a list of measured and predicted phases of these elements, in the same method. Most of those were relaxed by a learned potential and then loosely by DFT, which in a few left the potential's cell as it was.", "The energies of the metals with a U, and of O₂, F₂ and Cl₂, each have a shift that is fitted to measured formation enthalpies.", "In our tests on fluorides of Cr and Co, the method favoured the metal's higher valence by about 0.2 eV per metal atom, which bears on the energy above the hull.", "A label such as F1 counts that element's sites, in the structure's order.", "The formation energy is relative to bcc Ba, hcp Mg, Ni's fitted energy and F₂'s fitted energy.", "Our list of phases has no other structure of this formula, so none was compared.", "The relaxed crystal is itself among the listed phases, one from the Materials Project.", "In our tests on five chlorides and bromides, the gap in r²SCAN with a U was up to 1.5 eV too narrow. We have tested no fluoride, whose gap may be several eV too narrow.", "r²SCAN+U can choose the wrong magnetic order, or give one to a crystal that really has none."], "caution": "Some of these results are doubtful; see the notes after them.", "structure": {"cell": {"a": 5.55, "b": 9.739, "c": 9.33, "beta": 93.25}, "sites": [["Ba", "4e", 0.2339, 0.1854, 0.4964], ["Mg", "4e", 0.1973, 0.6007, 0.3108], ["Ni", "4e", 0.3062, 0.6159, 0.6886], ["F", "4e", 0.0284, 0.7172, 0.7568], ["F", "4e", 0.1277, 0.5423, 0.1203], ["F", "4e", 0.1289, 0.0431, 0.1334], ["F", "4e", 0.2426, 0.6879, 0.5118], ["F", "4e", 0.3759, 0.549, 0.8612], ["F", "4e", 0.3884, 0.0555, 0.8746], ["F", "4e", 0.4752, 0.7193, 0.2516]], "relaxed_in": "r²SCAN+U (U = 2.4 eV on Ni)", "before_relaxation": {"source": "a calculated one from the Materials Project", "space_group": "P2_1/c", "cell": {"a": 5.618, "b": 9.919, "c": 9.616, "beta": 93.16}, "sites": [["Ba", "4e", 0.2363, 0.181, 0.4992], ["Mg", "4e", 0.1983, 0.6033, 0.3111], ["Ni", "4e", 0.3056, 0.6131, 0.6886], ["F", "4e", 0.0308, 0.7114, 0.7501], ["F", "4e", 0.1211, 0.5429, 0.1238], ["F", "4e", 0.1284, 0.0471, 0.1332], ["F", "4e", 0.2439, 0.687, 0.5049], ["F", "4e", 0.3829, 0.5445, 0.864], ["F", "4e", 0.3912, 0.0532, 0.8733], ["F", "4e", 0.4757, 0.7206, 0.2488]]}}, "values": {"formation_energy_eV_per_atom": -3.2, "energy_above_hull_meV_per_atom": 26, "band_gap_eV": 1.29, "gap_is_direct": true, "least_direct_gap_eV": 1.29, "density_g_per_cm3": 4.66, "volume_Å3_per_atom": 12.59, "magnetic_order": "ferromagnetic", "kind_of_order_is_decided_in_this_method": false, "net_moment_μB_per_formula_unit": 1.0, "dimensions_of_bonding": 3, "is_polar": false, "nearest_neighbours_Å": {"Ni–F": 1.76, "Mg–F": 1.89, "Ba–F": 2.58}, "neighbours": {"Ba": "12 F at 2.58 to 3.16 Å [BaF₁₂ anticuboctahedron; 1 more F at 3.68 Å]", "Mg": "6 F at 1.89 to 2.06 Å [MgF₆ octahedron, angles 78 to 101°]", "Ni": "6 F at 1.76 to 1.97 Å [NiF₆ octahedron, uneven bonds, angles 82 to 97°]", "F1, F4 and F7": "1 Ni at 1.81 to 1.97 Å, 1 Mg at 2.03 to 2.06 Å and 2 Ba at 2.81 to 3.16 Å", "F2": "1 Mg at 1.89 Å and 2 Ba at 2.58 and 2.63 Å", "F3 and F6": "1 Ni at 1.89 to 1.92 Å, 1 Mg at 1.93 to 1.99 Å and 1 Ba at 2.92 to 3.01 Å", "F5": "1 Ni at 1.76 Å and 2 Ba at 2.75 and 2.81 Å"}, "shortest_distances_of_other_pairs_Å": {"Mg–Ni": 3.06, "Ba–Ni": 3.71, "Ba–Mg": 3.71}, "lowest_mixture_of_other_formulas": [{"formula": "BaNiF5", "space_group": "P2_12_12_1", "share_of_atoms": 0.7, "formation_energy_eV_per_atom": -2.958, "structure_is_by_analogy": true}, {"formula": "MgF2", "space_group": "P4_2/mnm", "share_of_atoms": 0.3, "formation_energy_eV_per_atom": -3.849, "structure_is_from": "the Materials Project"}], "energy_above_that_mixture_meV_per_atom": 26}, "notes_on_the_results": {"notes": ["The lowest orders that were compared lie within 1 meV per magnetic atom of each other, so in this method the crystal would order only below about 10 K, if at all, unless other pairs of spins couple more strongly.", "Through its 12 F, Ba shares faces with 1 Mg and 1 Ni, edges with 4 Ba, 2 Mg and 2 Ni, and corners with 2 Ba, 3 Mg and 3 Ni. Through its 6 F, Mg shares a face with 1 Ba, edges with 2 Ba and 1 Ni, and corners with 3 Ba and 3 Ni. Through its 6 F, Ni shares a face with 1 Ba, edges with 2 Ba and 1 Mg, and corners with 3 Ba and 3 Mg.", "The magnetic order is undecided, since the lowest states are too close to rank with confidence.", "The gap depends on the order: in r²SCAN+U and on the same k-points, another state, with opposed spins and no net moment, has a gap that is 0.09 eV wider.", "Occupations of the d shells' natural orbitals, out of 1 for each spin, with U = 2.4 eV on Ni: Ni, majority 1.00 × 4, 0.46 and minority 1.00 × 3, 0.30, 0.20.", "The electrons with a U may settle in several states, and this is the lowest that a search found in this cell.", "The band gap is direct, at the zone-boundary point k = (0.5, 0, 0). Both edges of the gap belong to the majority spin. Here k is in the reciprocal axes of the conventional cell."]}, "run_times": {"relaxation_and_ground_state": ["The learned potential PET-OMat, first guess at the structure, which DFT may not use (40 atoms): 14 s on 4 vCPUs (AMD EPYC).", "r²SCAN+U single point, 26 runs (spin-polarised): from 12 s (40 atoms, 12 k-points, light settings) to 2.1 min (40 atoms, 84 k-points) on 16 vCPUs, summing to 13 min.", "r²SCAN+U single point (40 atoms, 12 k-points, light settings): 12 s on 4 vCPUs (AMD EPYC).", "r²SCAN+U search for the lowest filling of the orbitals, 4 runs (40 atoms, spin-polarised, light settings): from 65 s to 72 min (both of those: 6 k-points) on 4 vCPUs (AMD EPYC), summing to 2.4 h.", "r²SCAN+U relaxation, 2 runs (40 atoms, spin-polarised): 37 s (20 k-points, 6 steps) and 99 s (45 k-points, 11 steps) on 16 vCPUs (AMD EPYC).", "r²SCAN+U single point with band energies, 2 runs (40 atoms, 84 k-points, spin-polarised): 52 s (bands at 11 k-points) and 1.8 min (bands at 75 k-points) on 16 vCPUs (AMD EPYC).", "Together these used 14 vCPU-hours."]}}